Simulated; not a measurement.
{"material": "Be on BAs(110)", "family": "semiconductors under one contact", "design": {"semiconductor": "BAs", "face": "(110)", "contact": "Be"}, "name": "Be on BAs(110)", "semiconductor": "BAs", "semiconductor_face": "(110)", "contact": "Be", "contact_structure": "hcp", "contact_space_group": "P6_3/mmc", "spin": "none, so any magnetic order is left out", "terminating_element": null, "segregated_element": null, "method": "Periodic cells of alternating semiconductor and contact, each with two interfaces and its own orientation of the contact, which takes the strain. The learned potential PET-MAD chose each cell's endings and arrangement. Our DFT code then relaxed all but the semiconductor's middle in r²SCAN (PAW, 480 eV). A barrier joins r²SCAN's Fermi level to the bulk's HSE06 band edges through the electrostatic potential in that middle, with spin–orbit coupling in the valence edge. It and the interface energy are means of the cell's two interfaces. The interface energy is against the bulk semiconductor and the strained contact, whose strain energy is the learned potential's, at the chemical potentials given, which are in the middle of any range that is left free, and against the pure element for any added atoms. That with no reservoir has each cell at the potentials that favour it least, of those that the two crystals allow. A relaxation has settled once its forces are under 0.12 eV/Å and the next step promises under 0.03 eV, or once they are under 0.35 eV/Å and two steps have gained under 0.03 eV.", "check_against_measurements": {"summary": "The calculated electron barriers were compared with 84 published values, for cleanly laid metals and a few silicides on 16 semiconductors, and their difference between two semiconductors under one contact was 0.42 eV off (root mean square), or 0.38 eV without two partly finished cases. Diamond, SiC, GaN and ZnO were then set aside, as their barriers had been 0.6 to 1.2 eV off in separate checks of changing the contact, and on the other eleven it was 0.30 eV off, against 0.58 eV for predicting none, with barriers that were 0.16 eV too low on average, and nearly 0.4 eV on ZnS, ZnTe and CdTe. The difference between two contacts on one III–V crystal was worse than predicting none, and so was that between two nitrides or other such compounds on Si or Ge. On Ge, counting a later comparison, six of the seven contacts that were calculated under 0.35 eV measure 0.49 to 0.60. The ordered alloys, InAs, GaSb, AlSb, AlP, BP, BAs, BeTe, CdSe, the polar faces of CdS, compound contacts on any of these but Si and Ge, hole barriers, interface energies and the effect of changing the face are unchecked.", "properties": {"electron barrier": {"bar": "missed, with an error in a change of 0.42 eV, against a bar of 0.40 and 1.50 for predicting no change, once two partly finished cases are counted", "least_change_taken_as_resolved": "0.45 eV"}}, "failed": {"a barrier's change between two contacts on one III–V crystal": "an error in a change of 0.22 eV, against a bar of 0.40 and 0.17 for predicting no change", "a barrier's change between two nitrides or other such compounds on Si or Ge": "an error in a change of 0.36 eV, against a bar of 0.40 and 0.26 for predicting no change"}}, "notes": ["arsenic's chemical potential is against its layers as r²SCAN relaxed them, which lie much further apart than in grey arsenic", "every interface is clean and at 0 K; the search lets the outer 3 to 4 Å of each crystal mix, which for a reactive metal can take up most or all of the contact, as that may be only 11 Å thick", "the search is short and can miss the lowest arrangement, and the barriers have no image lowering or band bending", "the k-mesh is shifted to leave out the zone's centre, so states at a band's very edge aren't sampled; a negative barrier means that the Fermi level lies in the band, and its size is rough", "VASP supplied the band edges' small steps from the k-mesh to the true extrema, and the spin–orbit shift"], "caution": "Some of these results are doubtful; see the notes after them.", "electron_barrier_eV": 1.24, "hole_barrier_eV": 0.52, "hse06_band_gap_eV": 1.76, "interface_energy_J_per_m2": 1.82, "interface_energy_with_no_reservoir_J_per_m2": 1.86, "values_are": "means over the cells", "cells_without_a_result": 0, "barrier_standard_error_eV": 0.15, "barrier_standard_error_is": "from these cells' scatter", "chemical_potentials_against_the_elements_eV": {"B": -0.1, "As": -0.1, "Be": 0.0}, "cells": [{"contact_face": "(10-10)", "contact_strains_percent": [5.7, -5.0], "area_angstrom2": 32.4, "formula": "As28B24Be44", "electron_barrier_eV": 1.62, "hole_barrier_eV": 0.14, "interface_energy_J_per_m2": 1.2, "k_mesh": [6, 6, 1], "largest_force_eV_per_angstrom": 0.082, "relaxation_settled": true, "thickest_mixed_layer_angstrom": 0.0, "contact_atoms": 44, "contact_atoms_over_3.6_angstrom_from_the_semiconductors": 28, "structure_from_the_learned_potential": {"lattice_angstrom": [[3.384, 4.786, 0.0], [-3.384, 4.786, 0.0], [-0.021, 3.583, 34.05]], "species": ["Be", "Be", "Be", "Be", "Be", "Be", "Be", "Be", "Be", "Be", "Be", "Be", "Be", "Be", "As", "As", "As", "As", "B", "B", "B", "B", "As", "As", "As", "As", "B", "B", "B", "As", "B", "As", "B", "As", "B", "As", "B", "As", "B", "As", "B", "As", "B", "As", "B", "As", "B", "As", "B", "As", "B", "As", "B", "As", "B", "As", "As", "As", "B", "B", "B", "B", "As", "As", "As", "As", "Be", "Be", "Be", "Be", "Be", "Be", "Be", "Be", "Be", "Be", "Be", "Be", "Be", "Be", "Be", "Be", "Be", "Be", "Be", "Be", "Be", "Be", "Be", "Be", "Be", "Be", "Be", "Be", "Be", "Be"], "cartesian_positions_angstrom": [[-1.679, 3.772, -15.639], [1.705, 3.772, -15.639], [1.705, 6.141, -15.614], [-1.679, 6.141, -15.614], [0.012, 3.825, -14.305], [0.012, 8.611, -14.305], [0.013, 6.15, -14.304], [0.013, 1.364, -14.304], [-1.68, 4.936, -13.688], [1.704, 4.936, -13.688], [-1.68, 2.643, -13.692], [1.705, 2.643, -13.692], [0.006, 4.774, -12.144], [0.006, 9.561, -12.144], [-1.687, 6.252, -11.877], [1.697, 6.252, -11.877], [0.004, 3.628, -10.197], [0.004, 8.414, -10.197], [1.697, 2.442, -10.066], [-1.688, 2.442, -10.066], [0.004, 4.793, -8.474], [0.004, 0.007, -8.475], [1.696, 5.979, -8.449], [-1.688, 5.979, -8.449], [0.002, 8.382, -6.778], [0.003, 3.596, -6.776], [-1.69, 2.396, -6.766], [1.695, 2.396, -6.766], [-3.384, 4.786, -5.078], [-1.692, 5.986, -5.076], [0.001, 4.787, -5.078], [1.694, 5.986, -5.076], [-1.692, 7.18, -3.384], [0.0, 8.376, -3.384], [-1.692, 2.393, -3.384], [0.0, 3.59, -3.384], [-3.384, 4.786, -1.692], [-1.692, 5.983, -1.692], [0.0, 4.786, -1.692], [1.692, 5.983, -1.692], [1.692, 2.393, 0.0], [0.0, 8.376, 0.0], [-1.692, 2.393, 0.0], [0.0, 3.59, 0.0], [-3.384, 4.786, 1.692], [-1.692, 5.983, 1.692], [0.0, 4.786, 1.692], [1.692, 5.983, 1.692], [-1.692, 7.18, 3.384], [0.0, 8.376, 3.384], [-1.692, 2.393, 3.384], [0.0, 3.59, 3.384], [-3.387, 4.786, 5.073], [-1.695, 5.986, 5.082], [-0.003, 4.786, 5.074], [1.69, 5.986, 5.082], [-0.003, 8.367, 6.755], [-0.004, 3.58, 6.755], [1.689, 2.395, 6.782], [-1.697, 2.393, 6.782], [-0.005, 0.042, 8.373], [-0.005, 4.828, 8.373], [1.687, 6.013, 8.504], [-1.697, 6.013, 8.503], [-0.006, 3.845, 10.182], [-0.006, 8.631, 10.182], [1.686, 7.152, 10.457], [-1.699, 7.152, 10.457], [-0.008, 0.252, 11.991], [-0.008, 5.038, 11.991], [-0.008, 2.543, 12.003], [-0.008, 7.33, 12.003], [-1.699, 3.759, 12.617], [1.685, 3.759, 12.617], [1.684, 6.214, 12.62], [-1.7, 6.214, 12.62], [-0.007, 8.533, 13.931], [-0.007, 3.747, 13.931], [-0.007, 1.371, 13.949], [-0.007, 6.158, 13.949], [-1.7, 2.561, 14.55], [-1.7, 4.965, 14.52], [1.685, 2.561, 14.55], [1.685, 4.965, 14.52], [-0.007, 7.347, 15.899], [-0.008, 0.167, 15.88], [-0.007, 2.561, 15.899], [-0.008, 4.953, 15.88], [-1.7, 3.759, 16.464], [-1.7, 6.148, 16.481], [1.685, 3.759, 16.464], [1.685, 6.148, 16.481], [-0.008, 8.546, 17.808], [-0.007, 1.369, 17.851], [-0.008, 3.76, 17.808], [-0.007, 6.156, 17.851]]}, "structure_relaxed_in_r2scan": {"lattice_angstrom": [[3.384, 4.786, 0.0], [-3.384, 4.786, 0.0], [-0.018, 3.552, 34.145]], "species": ["Be", "Be", "Be", "Be", "Be", "Be", "Be", "Be", "Be", "Be", "Be", "Be", "Be", "Be", "As", "As", "As", "As", "B", "B", "B", "B", "As", "As", "As", "As", "B", "B", "B", "As", "B", "As", "B", "As", "B", "As", "B", "As", "B", "As", "B", "As", "B", "As", "B", "As", "B", "As", "B", "As", "B", "As", "B", "As", "B", "As", "As", "As", "B", "B", "B", "B", "As", "As", "As", "As", "Be", "Be", "Be", "Be", "Be", "Be", "Be", "Be", "Be", "Be", "Be", "Be", "Be", "Be", "Be", "Be", "Be", "Be", "Be", "Be", "Be", "Be", "Be", "Be", "Be", "Be", "Be", "Be", "Be", "Be"], "cartesian_positions_angstrom": [[-1.682, 3.796, -15.707], [1.702, 3.796, -15.707], [1.702, 6.184, -15.651], [-1.682, 6.184, -15.651], [0.01, 3.795, -14.331], [0.01, 8.581, -14.331], [0.01, 6.192, -14.32], [0.01, 1.406, -14.32], [-1.682, 4.959, -13.713], [1.702, 4.959, -13.713], [-1.682, 2.63, -13.687], [1.702, 2.63, -13.687], [0.009, 4.759, -12.143], [0.009, 9.545, -12.142], [-1.684, 6.241, -11.85], [1.701, 6.241, -11.85], [0.006, 3.61, -10.165], [0.006, 8.397, -10.164], [1.698, 2.433, -10.029], [-1.687, 2.433, -10.029], [0.004, 4.787, -8.447], [0.004, 0.0, -8.446], [1.696, 5.969, -8.422], [-1.688, 5.969, -8.422], [0.003, 8.372, -6.763], [0.003, 3.586, -6.764], [-1.689, 2.391, -6.749], [1.695, 2.391, -6.749], [-3.383, 4.784, -5.073], [-1.69, 5.983, -5.067], [0.002, 4.783, -5.073], [1.694, 5.983, -5.067], [-1.692, 7.18, -3.384], [0.0, 8.376, -3.384], [-1.692, 2.393, -3.384], [0.0, 3.59, -3.384], [-3.384, 4.786, -1.692], [-1.692, 5.983, -1.692], [0.0, 4.786, -1.692], [1.692, 5.983, -1.692], [1.692, 2.393, 0.0], [0.0, 8.376, 0.0], [-1.692, 2.393, 0.0], [0.0, 3.59, 0.0], [-3.384, 4.786, 1.692], [-1.692, 5.983, 1.692], [0.0, 4.786, 1.692], [1.692, 5.983, 1.692], [-1.692, 7.18, 3.384], [0.0, 8.376, 3.384], [-1.692, 2.393, 3.384], [0.0, 3.59, 3.384], [-3.386, 4.787, 5.06], [-1.694, 5.983, 5.074], [-0.002, 4.787, 5.06], [1.691, 5.983, 5.074], [-0.003, 8.368, 6.732], [-0.003, 3.582, 6.732], [1.689, 2.399, 6.757], [-1.695, 2.399, 6.757], [-0.004, 0.046, 8.339], [-0.004, 4.832, 8.339], [1.688, 6.01, 8.471], [-1.696, 6.01, 8.471], [-0.005, 3.842, 10.144], [-0.005, 8.629, 10.144], [1.686, 7.155, 10.444], [-1.698, 7.155, 10.443], [-0.008, 0.225, 11.992], [-0.008, 5.011, 11.992], [-0.007, 2.55, 11.999], [-0.007, 7.336, 11.999], [-1.7, 3.773, 12.633], [1.684, 3.773, 12.633], [1.685, 6.178, 12.611], [-1.7, 6.178, 12.611], [-0.008, 8.555, 13.972], [-0.008, 3.768, 13.972], [-0.008, 1.367, 13.966], [-0.008, 6.154, 13.966], [-1.7, 2.554, 14.557], [-1.7, 4.969, 14.558], [1.684, 2.554, 14.557], [1.684, 4.969, 14.558], [-0.008, 7.336, 15.949], [-0.008, 0.204, 15.907], [-0.008, 2.55, 15.949], [-0.008, 4.99, 15.907], [-1.7, 3.783, 16.51], [-1.7, 6.151, 16.502], [1.684, 3.783, 16.51], [1.684, 6.151, 16.502], [-0.008, 8.532, 17.886], [-0.008, 1.369, 17.875], [-0.008, 3.746, 17.886], [-0.008, 6.155, 17.875]]}}, {"contact_face": "(0001)", "contact_strains_percent": [3.0, -3.4], "area_angstrom2": 48.6, "formula": "As36B34Be101", "electron_barrier_eV": 1.22, "hole_barrier_eV": 0.54, "interface_energy_J_per_m2": 1.93, "k_mesh": [4, 4, 1], "largest_force_eV_per_angstrom": 0.111, "relaxation_settled": true, "thickest_mixed_layer_angstrom": 0.0, "contact_atoms": 101, "contact_atoms_over_3.6_angstrom_from_the_semiconductors": 77, "structure_from_the_learned_potential": {"lattice_angstrom": [[3.384, 4.786, 0.0], [-6.769, 4.786, 0.0], [-2.919, 2.823, 36.729]], "species": ["Be", "Be", "Be", "Be", "Be", "Be", "Be", "Be", "Be", "Be", "Be", "Be", "Be", "Be", "Be", "Be", "Be", "Be", "Be", "Be", "Be", "Be", "Be", "B", "As", "As", "B", "As", "As", "As", "As", "B", "B", "B", "B", "As", "B", "As", "B", "As", "B", "As", "B", "As", "B", "As", "B", "As", "B", "As", "B", "As", "B", "As", "B", "As", "B", "As", "B", "As", "B", "As", "B", "As", "B", "As", "B", "As", "B", "As", "B", "As", "B", "As", "B", "As", "As", "As", "B", "As", "B", "B", "B", "B", "B", "As", "As", "As", "As", "B", "As", "As", "B", "Be", "Be", "Be", "Be", "Be", "Be", "Be", "Be", "Be", "Be", "Be", "Be", "Be", "Be", "Be", "Be", "Be", "Be", "Be", "Be", "Be", "Be", "Be", "Be", "Be", "Be", "Be", "Be", "Be", "Be", "Be", "Be", "Be", "Be", "Be", "Be", "Be", "Be", "Be", "Be", "Be", "Be", "Be", "Be", "Be", "Be", "Be", "Be", "Be", "Be", "Be", "Be", "Be", "Be", "Be", "Be", "Be", "Be", "Be", "Be", "Be", "Be", "Be", "Be", "Be", "Be", "Be", "Be", "Be", "Be", "Be", "Be", "Be", "Be", "Be", "Be", "Be", "Be"], "cartesian_positions_angstrom": [[-3.27, 4.751, -12.265], [-4.802, 6.471, -12.194], [2.552, 3.873, -12.18], [0.426, 3.442, -12.169], [-1.728, 3.048, -12.171], [-0.49, 7.37, -12.16], [-2.655, 6.932, -12.158], [-1.104, 5.197, -12.153], [1.036, 5.613, -12.135], [-5.439, 4.278, -12.141], [-0.188, 1.246, -12.128], [-2.943, 3.542, -10.475], [-4.438, 5.157, -10.463], [-2.381, 5.644, -10.462], [-1.411, 1.857, -10.404], [0.778, 2.198, -10.397], [-3.873, 7.454, -10.383], [-6.614, 4.723, -10.384], [-0.741, 3.94, -10.314], [-0.169, 6.106, -10.32], [1.332, 4.377, -10.292], [-1.65, 7.755, -10.282], [-3.357, 4.77, -8.636], [0.045, 4.766, -8.54], [-5.226, 6.031, -8.489], [-1.568, 6.094, -8.435], [3.308, 4.728, -8.412], [1.704, 5.961, -8.328], [-0.015, 3.596, -6.808], [-3.383, 8.34, -6.775], [-3.366, 3.621, -6.772], [1.675, 2.412, -6.749], [-1.652, 7.231, -6.716], [-1.707, 2.424, -6.696], [-3.378, 4.794, -5.074], [-1.689, 5.983, -5.068], [-0.004, -0.008, -5.079], [-5.082, 5.975, -5.081], [-0.0, 4.792, -5.09], [-1.687, 1.19, -5.059], [-1.692, 7.18, -3.384], [-3.384, 3.59, -3.384], [-5.077, 7.18, -3.384], [-3.384, 8.376, -3.384], [-1.692, 2.393, -3.384], [0.0, 3.59, -3.384], [-3.384, 4.786, -1.692], [-1.692, 5.983, -1.692], [-6.769, 4.786, -1.692], [-5.077, 5.983, -1.692], [0.0, 4.786, -1.692], [-1.692, 1.197, -1.692], [-1.692, 7.18, 0.0], [-3.384, 3.59, 0.0], [1.692, 2.393, 0.0], [-3.384, 8.376, 0.0], [-1.692, 2.393, 0.0], [0.0, 3.59, 0.0], [-3.384, 4.786, 1.692], [-1.692, 5.983, 1.692], [0.0, 0.0, 1.692], [-5.077, 5.983, 1.692], [0.0, 4.786, 1.692], [1.692, 5.983, 1.692], [-1.692, 7.18, 3.384], [-3.384, 3.59, 3.384], [-5.077, 7.18, 3.384], [-3.384, 8.376, 3.384], [-1.692, 2.393, 3.384], [0.0, 3.59, 3.384], [-3.391, 4.78, 5.081], [-1.696, 5.975, 5.075], [-0.001, 0.001, 5.065], [-5.078, 5.984, 5.086], [0.004, 4.79, 5.072], [-1.691, 1.204, 5.074], [-3.382, 8.371, 6.747], [0.002, 3.592, 6.759], [-1.688, 2.402, 6.767], [-3.396, 3.577, 6.775], [-1.702, 7.164, 6.771], [1.689, 2.398, 6.787], [-0.02, 0.032, 8.386], [0.035, 4.837, 8.406], [-3.408, 4.796, 8.446], [-1.679, 1.228, 8.463], [-1.7, 5.942, 8.469], [-5.095, 5.987, 8.501], [-3.38, 8.353, 10.017], [-1.784, 7.111, 10.109], [0.118, 3.697, 10.124], [-3.547, 3.626, 10.188], [-5.036, 7.155, 10.231], [-1.667, 2.373, 10.33], [-3.729, 6.768, 11.975], [0.055, 5.362, 11.973], [1.537, 3.71, 12.0], [0.963, 1.543, 12.005], [-1.527, 7.12, 12.077], [-2.165, 5.064, 12.081], [-3.092, 9.038, 12.095], [-4.288, 4.593, 12.092], [-0.683, 3.25, 12.155], [-2.738, 2.766, 12.157], [-1.243, 1.151, 12.171], [-1.869, 8.427, 13.823], [-4.03, 8.006, 13.826], [-0.353, 6.669, 13.833], [0.597, 2.803, 13.844], [1.211, 4.974, 13.852], [-0.952, 4.539, 13.853], [-0.027, 0.653, 13.861], [-4.641, 5.836, 13.86], [-3.1, 4.078, 13.889], [-2.515, 6.267, 13.878], [-1.571, 2.357, 13.958], [-1.238, 1.094, 15.682], [1.535, 3.714, 15.626], [0.912, 1.54, 15.642], [-2.785, 2.838, 15.668], [-0.007, 5.452, 15.644], [-0.622, 3.275, 15.658], [-4.318, 4.582, 15.645], [-1.551, 7.197, 15.65], [-2.159, 5.013, 15.647], [-3.082, 8.937, 15.638], [-3.701, 6.759, 15.629], [1.201, 4.962, 17.432], [0.586, 2.79, 17.424], [-0.027, 0.614, 17.431], [-0.339, 6.706, 17.428], [-0.954, 4.53, 17.43], [-1.569, 2.356, 17.446], [-1.875, 8.449, 17.426], [-2.494, 6.272, 17.43], [-3.107, 4.097, 17.436], [-4.028, 8.011, 17.421], [-4.644, 5.835, 17.427], [-1.24, 1.099, 19.218], [1.53, 3.708, 19.206], [0.913, 1.533, 19.206], [-2.781, 2.84, 19.217], [-0.01, 5.451, 19.212], [-0.626, 3.275, 19.211], [-4.318, 4.579, 19.214], [-1.55, 7.191, 19.214], [-2.164, 5.016, 19.214], [-3.086, 8.929, 19.211], [-3.703, 6.755, 19.21], [1.198, 4.963, 20.993], [0.584, 2.789, 20.977], [-0.031, 0.61, 20.992], [-0.342, 6.705, 20.996], [-0.955, 4.53, 20.989], [-1.572, 2.352, 21.0], [-1.876, 8.445, 21.002], [-2.492, 6.269, 20.995], [-3.108, 4.096, 21.001], [-4.03, 8.009, 20.994], [-4.644, 5.835, 20.99], [-1.241, 1.097, 22.78], [1.53, 3.708, 22.764], [0.913, 1.527, 22.741], [-2.785, 2.843, 22.775], [-0.008, 5.445, 22.778], [-0.634, 3.27, 22.757], [-4.315, 4.584, 22.785], [-1.55, 7.191, 22.793], [-2.167, 5.013, 22.78], [-3.083, 8.933, 22.795], [-3.706, 6.759, 22.779]]}, "structure_relaxed_in_r2scan": {"lattice_angstrom": [[3.384, 4.786, 0.0], [-6.769, 4.786, 0.0], [-2.892, 2.85, 36.706]], "species": ["Be", "Be", "Be", "Be", "Be", "Be", "Be", "Be", "Be", "Be", "Be", "Be", "Be", "Be", "Be", "Be", "Be", "Be", "Be", "Be", "Be", "Be", "Be", "B", "As", "As", "B", "As", "As", "As", "As", "B", "B", "B", "B", "As", "B", "As", "B", "As", "B", "As", "B", "As", "B", "As", "B", "As", "B", "As", "B", "As", "B", "As", "B", "As", "B", "As", "B", "As", "B", "As", "B", "As", "B", "As", "B", "As", "B", "As", "B", "As", "B", "As", "B", "As", "As", "As", "B", "As", "B", "B", "B", "B", "B", "As", "As", "As", "As", "B", "As", "As", "B", "Be", "Be", "Be", "Be", "Be", "Be", "Be", "Be", "Be", "Be", "Be", "Be", "Be", "Be", "Be", "Be", "Be", "Be", "Be", "Be", "Be", "Be", "Be", "Be", "Be", "Be", "Be", "Be", "Be", "Be", "Be", "Be", "Be", "Be", "Be", "Be", "Be", "Be", "Be", "Be", "Be", "Be", "Be", "Be", "Be", "Be", "Be", "Be", "Be", "Be", "Be", "Be", "Be", "Be", "Be", "Be", "Be", "Be", "Be", "Be", "Be", "Be", "Be", "Be", "Be", "Be", "Be", "Be", "Be", "Be", "Be", "Be", "Be", "Be", "Be", "Be", "Be", "Be"], "cartesian_positions_angstrom": [[-3.277, 4.745, -12.273], [-4.811, 6.466, -12.183], [2.544, 3.865, -12.153], [0.408, 3.442, -12.156], [-1.752, 3.055, -12.177], [-0.511, 7.376, -12.165], [-2.668, 6.934, -12.147], [-1.121, 5.196, -12.149], [1.017, 5.612, -12.147], [-5.441, 4.281, -12.162], [-0.198, 1.233, -12.133], [-2.954, 3.526, -10.46], [-4.442, 5.114, -10.482], [-2.392, 5.616, -10.47], [-1.43, 1.85, -10.414], [0.749, 2.17, -10.393], [-3.897, 7.425, -10.392], [-6.613, 4.679, -10.373], [-0.757, 3.926, -10.311], [-0.203, 6.089, -10.358], [1.307, 4.383, -10.339], [-1.691, 7.757, -10.297], [-3.356, 4.752, -8.638], [0.044, 4.789, -8.514], [-5.188, 6.023, -8.432], [-1.587, 6.057, -8.385], [3.351, 4.772, -8.355], [1.722, 5.947, -8.327], [-0.008, 3.593, -6.787], [-3.367, 8.346, -6.739], [-3.362, 3.614, -6.756], [1.69, 2.435, -6.726], [-1.65, 7.233, -6.701], [-1.697, 2.426, -6.699], [-3.373, 4.796, -5.071], [-1.683, 5.982, -5.066], [0.005, -0.002, -5.069], [-5.073, 5.98, -5.078], [0.002, 4.793, -5.086], [-1.682, 1.189, -5.063], [-1.692, 7.18, -3.384], [-3.384, 3.59, -3.384], [-5.077, 7.18, -3.384], [-3.384, 8.376, -3.384], [-1.692, 2.393, -3.384], [0.0, 3.59, -3.384], [-3.384, 4.786, -1.692], [-1.692, 5.983, -1.692], [-6.769, 4.786, -1.692], [-5.077, 5.983, -1.692], [0.0, 4.786, -1.692], [-1.692, 1.197, -1.692], [-1.692, 7.18, 0.0], [-3.384, 3.59, 0.0], [1.692, 2.393, 0.0], [-3.384, 8.376, 0.0], [-1.692, 2.393, 0.0], [0.0, 3.59, 0.0], [-3.384, 4.786, 1.692], [-1.692, 5.983, 1.692], [0.0, 0.0, 1.692], [-5.077, 5.983, 1.692], [0.0, 4.786, 1.692], [1.692, 5.983, 1.692], [-1.692, 7.18, 3.384], [-3.384, 3.59, 3.384], [-5.077, 7.18, 3.384], [-3.384, 8.376, 3.384], [-1.692, 2.393, 3.384], [0.0, 3.59, 3.384], [-3.391, 4.782, 5.079], [-1.693, 5.976, 5.072], [-0.005, -0.001, 5.07], [-5.079, 5.98, 5.084], [0.003, 4.787, 5.07], [-1.693, 1.202, 5.077], [-3.385, 8.365, 6.753], [0.003, 3.587, 6.757], [-1.688, 2.4, 6.766], [-3.393, 3.575, 6.771], [-1.701, 7.166, 6.761], [1.686, 2.394, 6.782], [-0.02, 0.026, 8.392], [0.03, 4.832, 8.396], [-3.407, 4.806, 8.424], [-1.684, 1.215, 8.451], [-1.696, 5.933, 8.433], [-5.096, 5.975, 8.482], [-3.374, 8.332, 10.023], [-1.76, 7.135, 10.053], [0.088, 3.643, 10.072], [-3.523, 3.599, 10.137], [-5.049, 7.168, 10.204], [-1.678, 2.346, 10.336], [-3.745, 6.784, 12.031], [0.023, 5.371, 11.995], [1.504, 3.711, 12.046], [0.955, 1.537, 12.01], [-1.517, 7.094, 12.07], [-2.175, 5.054, 12.102], [-3.101, 9.035, 12.104], [-4.304, 4.572, 12.09], [-0.692, 3.242, 12.17], [-2.735, 2.736, 12.181], [-1.253, 1.137, 12.158], [-1.867, 8.428, 13.829], [-4.038, 8.018, 13.844], [-0.344, 6.689, 13.862], [0.593, 2.815, 13.847], [1.201, 4.994, 13.868], [-0.952, 4.556, 13.858], [-0.04, 0.674, 13.866], [-4.646, 5.847, 13.855], [-3.093, 4.084, 13.88], [-2.509, 6.274, 13.867], [-1.568, 2.362, 13.971], [-1.25, 1.098, 15.684], [1.531, 3.708, 15.627], [0.907, 1.54, 15.637], [-2.789, 2.836, 15.669], [-0.01, 5.448, 15.64], [-0.622, 3.27, 15.663], [-4.319, 4.57, 15.64], [-1.554, 7.189, 15.644], [-2.164, 5.01, 15.641], [-3.087, 8.938, 15.629], [-3.704, 6.76, 15.628], [1.204, 4.976, 17.434], [0.591, 2.8, 17.42], [-0.024, 0.63, 17.42], [-0.334, 6.717, 17.425], [-0.95, 4.539, 17.426], [-1.563, 2.366, 17.455], [-1.873, 8.458, 17.416], [-2.487, 6.28, 17.428], [-3.104, 4.108, 17.435], [-4.026, 8.022, 17.422], [-4.641, 5.852, 17.425], [-1.244, 1.098, 19.215], [1.526, 3.703, 19.194], [0.909, 1.531, 19.195], [-2.782, 2.836, 19.208], [-0.014, 5.448, 19.206], [-0.627, 3.268, 19.208], [-4.32, 4.576, 19.205], [-1.552, 7.19, 19.211], [-2.168, 5.01, 19.207], [-3.09, 8.926, 19.206], [-3.705, 6.754, 19.198], [1.205, 4.98, 20.989], [0.593, 2.799, 20.953], [-0.024, 0.628, 20.977], [-0.331, 6.718, 20.986], [-0.947, 4.544, 20.975], [-1.563, 2.37, 20.991], [-1.869, 8.462, 20.985], [-2.486, 6.286, 20.986], [-3.102, 4.105, 20.992], [-4.021, 8.023, 20.983], [-4.638, 5.85, 20.979], [-1.234, 1.103, 22.765], [1.536, 3.711, 22.747], [0.91, 1.537, 22.725], [-2.779, 2.84, 22.764], [-0.007, 5.451, 22.772], [-0.629, 3.277, 22.746], [-4.313, 4.59, 22.774], [-1.544, 7.199, 22.779], [-2.161, 5.009, 22.775], [-3.079, 8.934, 22.773], [-3.702, 6.766, 22.769]]}}, {"contact_face": "(0001)", "contact_strains_percent": [-0.4, -2.4], "area_angstrom2": 64.8, "formula": "As48B47Be117", "electron_barrier_eV": 1.23, "hole_barrier_eV": 0.53, "interface_energy_J_per_m2": 2.08, "rough_electron_barriers_at_the_semiconductors_upper_and_lower_faces_from_the_field_in_its_middle_eV": [1.34, 1.12], "k_mesh": [4, 4, 1], "largest_force_eV_per_angstrom": 0.118, "relaxation_settled": true, "thickest_mixed_layer_angstrom": 0.0, "contact_atoms": 117, "contact_atoms_over_3.6_angstrom_from_the_semiconductors": 85, "structure_from_the_learned_potential": {"lattice_angstrom": [[-6.769, 0.0, 0.0], [-3.384, -9.573, 0.0], [0.31, 0.017, 34.779]], "species": ["Be", "Be", "Be", "Be", "Be", "Be", "Be", "Be", "Be", "Be", "Be", "Be", "Be", "Be", "Be", "Be", "Be", "Be", "Be", "Be", "Be", "Be", "Be", "Be", "Be", "Be", "Be", "Be", "Be", "Be", "Be", "B", "B", "B", "As", "As", "As", "As", "As", "As", "As", "B", "B", "As", "B", "B", "B", "As", "B", "As", "B", "As", "B", "As", "B", "As", "B", "As", "B", "As", "B", "As", "B", "As", "B", "As", "B", "As", "B", "As", "B", "As", "B", "As", "B", "As", "B", "As", "B", "As", "B", "As", "B", "As", "B", "As", "B", "As", "B", "As", "B", "As", "B", "As", "B", "As", "B", "As", "B", "As", "B", "As", "As", "As", "B", "As", "B", "B", "As", "B", "As", "B", "B", "B", "B", "As", "As", "As", "B", "As", "As", "As", "B", "As", "B", "B", "Be", "Be", "Be", "Be", "Be", "Be", "Be", "Be", "Be", "Be", "Be", "Be", "Be", "Be", "Be", "Be", "Be", "Be", "Be", "Be", "Be", "Be", "Be", "Be", "Be", "Be", "Be", "Be", "Be", "Be", "Be", "Be", "Be", "Be", "Be", "Be", "Be", "Be", "Be", "Be", "Be", "Be", "Be", "Be", "Be", "Be", "Be", "Be", "Be", "Be", "Be", "Be", "Be", "Be", "Be", "Be", "Be", "Be", "Be", "Be", "Be", "Be", "Be", "Be", "Be", "Be", "Be", "Be", "Be", "Be", "Be", "Be", "Be", "Be", "Be", "Be", "Be", "Be", "Be", "Be", "Be", "Be", "Be", "Be", "Be", "Be"], "cartesian_positions_angstrom": [[-3.376, -0.556, -12.227], [-3.376, -4.395, -12.24], [-6.761, -6.272, -12.184], [-7.888, -8.224, -12.17], [-5.637, -8.223, -12.171], [-2.229, -6.293, -12.166], [-4.526, -6.293, -12.168], [-5.637, -4.375, -12.144], [-7.884, -4.375, -12.143], [-5.627, -0.575, -12.129], [-1.129, -0.576, -12.129], [-2.258, -2.457, -12.135], [-4.495, -2.456, -12.136], [-3.378, -8.227, -12.103], [-6.761, -2.458, -12.068], [-3.377, -5.701, -10.494], [-6.761, -7.551, -10.455], [-4.435, -3.794, -10.448], [-2.317, -3.796, -10.446], [-5.68, -9.522, -10.408], [-7.842, -9.524, -10.408], [-4.538, -7.553, -10.363], [-3.374, -9.56, -10.347], [-8.985, -7.554, -10.364], [-3.375, -1.751, -10.312], [-6.759, -3.776, -10.307], [-7.836, -5.666, -10.3], [-5.686, -5.665, -10.3], [-1.116, -1.883, -10.188], [-5.63, -1.886, -10.201], [-3.382, -4.688, -8.638], [-3.38, -0.127, -8.602], [-6.764, -4.794, -8.511], [-6.768, -0.125, -8.376], [-5.183, -3.455, -8.396], [-1.578, -3.456, -8.392], [-5.038, -8.448, -8.383], [-8.494, -8.454, -8.384], [-3.381, -5.982, -6.842], [-3.381, -1.208, -6.811], [-6.766, -5.984, -6.822], [-5.078, -7.161, -6.747], [-8.455, -7.162, -6.749], [-6.766, -1.187, -6.682], [-1.674, -2.345, -6.681], [-5.089, -2.344, -6.684], [-6.768, -4.792, -5.095], [-8.449, -8.364, -5.072], [-3.383, -4.817, -5.1], [-5.085, -8.364, -5.071], [-3.383, 0.006, -5.097], [-5.066, -3.611, -5.064], [-6.768, 0.038, -5.046], [-1.699, -3.611, -5.062], [-5.077, -2.393, -3.384], [-6.769, -5.983, -3.384], [-1.692, -2.393, -3.384], [-3.384, -5.983, -3.384], [-5.077, -7.18, -3.384], [-3.384, -1.197, -3.384], [-8.461, -7.18, -3.384], [-6.769, -1.197, -3.384], [-3.384, 0.0, -1.692], [-5.077, -3.59, -1.692], [-6.769, 0.0, -1.692], [-1.692, -3.59, -1.692], [-3.384, -4.786, -1.692], [-5.077, -8.376, -1.692], [-6.769, -4.786, -1.692], [-8.461, -8.376, -1.692], [-5.077, -7.18, 0.0], [-3.384, -1.197, 0.0], [-8.461, -7.18, 0.0], [-6.769, -1.197, 0.0], [-1.692, -2.393, 0.0], [-3.384, -5.983, 0.0], [-5.077, -2.393, 0.0], [-6.769, -5.983, 0.0], [-3.384, -4.786, 1.692], [-5.077, -8.376, 1.692], [-6.769, -4.786, 1.692], [-8.461, -8.376, 1.692], [-6.769, 0.0, 1.692], [-1.692, -3.59, 1.692], [-3.384, 0.0, 1.692], [-5.077, -3.59, 1.692], [-1.692, -2.393, 3.384], [-3.384, -5.983, 3.384], [-5.077, -2.393, 3.384], [-6.769, -5.983, 3.384], [-8.461, -7.18, 3.384], [-6.769, -1.197, 3.384], [-5.077, -7.18, 3.384], [-3.384, -1.197, 3.384], [-6.768, 0.001, 5.063], [-1.693, -3.586, 5.071], [-3.389, -0.005, 5.076], [-5.078, -3.583, 5.092], [-6.77, -4.788, 5.075], [-8.462, -8.379, 5.084], [-3.388, -4.787, 5.074], [-5.079, -8.385, 5.08], [-6.766, -6.009, 6.747], [-3.397, -6.005, 6.747], [-1.688, -2.381, 6.756], [-6.769, -1.171, 6.759], [-5.085, -7.199, 6.776], [-8.462, -7.186, 6.783], [-3.386, -1.183, 6.782], [-5.085, -2.382, 6.799], [-1.683, -3.664, 8.379], [-3.39, -4.792, 8.397], [-3.381, -9.499, 8.419], [-6.778, -4.847, 8.424], [-6.777, -9.529, 8.465], [-5.109, -3.634, 8.479], [-8.459, -8.324, 8.536], [-5.078, -8.316, 8.543], [-1.666, -2.516, 10.009], [-6.848, -1.189, 10.014], [-3.383, -1.314, 10.07], [-3.36, -5.836, 10.172], [-5.167, -2.484, 10.216], [-6.774, -5.888, 10.231], [-5.013, -7.11, 10.274], [-8.483, -7.176, 10.288], [-5.341, -4.078, 11.689], [-7.536, -4.248, 11.718], [-3.132, -7.613, 11.777], [-3.103, -4.395, 11.863], [-7.73, -8.009, 11.914], [-6.408, -2.31, 11.91], [-5.325, -8.089, 11.927], [-0.794, -0.408, 11.95], [-1.945, -2.453, 11.955], [-4.19, -2.342, 11.957], [-3.032, -0.397, 11.996], [-5.325, -5.69, 13.599], [-6.462, -3.756, 13.607], [-4.199, -3.783, 13.626], [-1.939, -3.821, 13.639], [-7.597, -5.705, 13.642], [-0.78, -1.791, 13.676], [-5.286, -9.44, 13.686], [-7.6, -9.447, 13.692], [-3.064, -1.806, 13.691], [-9.794, -9.432, 13.687], [-6.469, -7.555, 13.717], [-3.075, -5.712, 13.702], [-5.314, -1.8, 13.713], [-4.194, -7.551, 13.736], [-8.723, -7.553, 13.757], [-7.576, -4.371, 15.463], [-3.065, -4.369, 15.469], [-8.707, -6.265, 15.483], [-5.324, -4.362, 15.464], [-4.206, -6.259, 15.483], [-3.074, -8.182, 15.5], [-6.45, -6.26, 15.477], [-5.327, -8.177, 15.508], [-0.807, -0.533, 15.487], [-7.573, -8.182, 15.512], [-3.059, -0.53, 15.484], [-1.93, -2.457, 15.47], [-5.318, -0.535, 15.465], [-4.183, -2.459, 15.479], [-6.449, -2.459, 15.472], [-7.579, -5.654, 17.263], [-3.066, -5.656, 17.264], [-8.706, -7.571, 17.28], [-5.322, -5.653, 17.262], [-4.191, -7.57, 17.28], [-9.832, -9.49, 17.269], [-6.45, -7.568, 17.281], [-5.32, -9.486, 17.266], [-0.807, -1.831, 17.27], [-7.576, -9.489, 17.269], [-3.062, -1.831, 17.268], [-1.936, -3.744, 17.26], [-5.32, -1.832, 17.271], [-4.192, -3.744, 17.257], [-6.451, -3.743, 17.259], [-7.577, -4.363, 19.05], [-3.065, -4.361, 19.032], [-8.704, -6.278, 19.046], [-5.323, -4.362, 19.049], [-4.197, -6.278, 19.046], [-3.065, -8.193, 19.065], [-6.45, -6.277, 19.047], [-5.322, -8.193, 19.056], [-0.81, -0.536, 19.06], [-7.578, -8.193, 19.059], [-3.065, -0.533, 19.046], [-1.936, -2.448, 19.051], [-5.321, -0.536, 19.059], [-4.194, -2.448, 19.052], [-6.45, -2.448, 19.065], [-7.583, -5.655, 20.834], [-3.065, -5.665, 20.79], [-8.712, -7.575, 20.838], [-5.317, -5.655, 20.834], [-4.188, -7.576, 20.838], [-9.834, -9.492, 20.841], [-6.45, -7.572, 20.841], [-5.314, -9.493, 20.836], [-0.805, -1.835, 20.858], [-7.586, -9.493, 20.836], [-3.064, -1.844, 20.834], [-1.935, -3.747, 20.817], [-5.325, -1.835, 20.856], [-4.194, -3.747, 20.817], [-6.449, -3.742, 20.853]]}, "structure_relaxed_in_r2scan": {"lattice_angstrom": [[-6.769, 0.0, 0.0], [-3.384, -9.573, 0.0], [0.342, 0.039, 34.832]], "species": ["Be", "Be", "Be", "Be", "Be", "Be", "Be", "Be", "Be", "Be", "Be", "Be", "Be", "Be", "Be", "Be", "Be", "Be", "Be", "Be", "Be", "Be", "Be", "Be", "Be", "Be", "Be", "Be", "Be", "Be", "Be", "B", "B", "B", "As", "As", "As", "As", "As", "As", "As", "B", "B", "As", "B", "B", "B", "As", "B", "As", "B", "As", "B", "As", "B", "As", "B", "As", "B", "As", "B", "As", "B", "As", "B", "As", "B", "As", "B", "As", "B", "As", "B", "As", "B", "As", "B", "As", "B", "As", "B", "As", "B", "As", "B", "As", "B", "As", "B", "As", "B", "As", "B", "As", "B", "As", "B", "As", "B", "As", "B", "As", "As", "As", "B", "As", "B", "B", "As", "B", "As", "B", "B", "B", "B", "As", "As", "As", "B", "As", "As", "As", "B", "As", "B", "B", "Be", "Be", "Be", "Be", "Be", "Be", "Be", "Be", "Be", "Be", "Be", "Be", "Be", "Be", "Be", "Be", "Be", "Be", "Be", "Be", "Be", "Be", "Be", "Be", "Be", "Be", "Be", "Be", "Be", "Be", "Be", "Be", "Be", "Be", "Be", "Be", "Be", "Be", "Be", "Be", "Be", "Be", "Be", "Be", "Be", "Be", "Be", "Be", "Be", "Be", "Be", "Be", "Be", "Be", "Be", "Be", "Be", "Be", "Be", "Be", "Be", "Be", "Be", "Be", "Be", "Be", "Be", "Be", "Be", "Be", "Be", "Be", "Be", "Be", "Be", "Be", "Be", "Be", "Be", "Be", "Be", "Be", "Be", "Be", "Be", "Be"], "cartesian_positions_angstrom": [[-3.391, -0.591, -12.231], [-3.397, -4.426, -12.276], [-6.78, -6.292, -12.188], [-7.899, -8.255, -12.167], [-5.649, -8.248, -12.17], [-2.246, -6.312, -12.184], [-4.539, -6.314, -12.184], [-5.653, -4.397, -12.161], [-7.9, -4.402, -12.164], [-5.645, -0.61, -12.151], [-1.135, -0.609, -12.141], [-2.264, -2.489, -12.161], [-4.519, -2.493, -12.168], [-3.392, -8.264, -12.113], [-6.778, -2.499, -12.11], [-3.382, -5.7, -10.512], [-6.771, -7.548, -10.469], [-4.44, -3.819, -10.471], [-2.33, -3.821, -10.478], [-5.686, -9.563, -10.435], [-7.852, -9.564, -10.43], [-4.533, -7.549, -10.375], [-3.392, -9.599, -10.359], [-9.01, -7.548, -10.373], [-3.379, -1.798, -10.397], [-6.778, -3.812, -10.337], [-7.861, -5.682, -10.315], [-5.686, -5.687, -10.311], [-1.148, -1.93, -10.274], [-5.642, -1.924, -10.257], [-3.374, -4.728, -8.654], [-3.372, -0.069, -8.576], [-6.76, -4.785, -8.475], [-6.742, -0.032, -8.341], [-5.163, -3.503, -8.371], [-1.588, -3.496, -8.378], [-5.033, -8.419, -8.362], [-8.467, -8.401, -8.354], [-3.375, -5.981, -6.821], [-3.376, -1.201, -6.808], [-6.758, -5.98, -6.787], [-5.076, -7.151, -6.72], [-8.44, -7.147, -6.714], [-6.755, -1.186, -6.697], [-1.67, -2.337, -6.701], [-5.079, -2.342, -6.697], [-6.763, -4.777, -5.09], [-8.449, -8.37, -5.062], [-3.379, -4.807, -5.096], [-5.079, -8.37, -5.065], [-3.38, 0.005, -5.093], [-5.061, -3.6, -5.068], [-6.764, 0.031, -5.05], [-1.695, -3.599, -5.071], [-5.077, -2.393, -3.384], [-6.769, -5.983, -3.384], [-1.692, -2.393, -3.384], [-3.384, -5.983, -3.384], [-5.077, -7.18, -3.384], [-3.384, -1.197, -3.384], [-8.461, -7.18, -3.384], [-6.769, -1.197, -3.384], [-3.384, 0.0, -1.692], [-5.077, -3.59, -1.692], [-6.769, 0.0, -1.692], [-1.692, -3.59, -1.692], [-3.384, -4.786, -1.692], [-5.077, -8.376, -1.692], [-6.769, -4.786, -1.692], [-8.461, -8.376, -1.692], [-5.077, -7.18, 0.0], [-3.384, -1.197, 0.0], [-8.461, -7.18, 0.0], [-6.769, -1.197, 0.0], [-1.692, -2.393, 0.0], [-3.384, -5.983, 0.0], [-5.077, -2.393, 0.0], [-6.769, -5.983, 0.0], [-3.384, -4.786, 1.692], [-5.077, -8.376, 1.692], [-6.769, -4.786, 1.692], [-8.461, -8.376, 1.692], [-6.769, 0.0, 1.692], [-1.692, -3.59, 1.692], [-3.384, 0.0, 1.692], [-5.077, -3.59, 1.692], [-1.692, -2.393, 3.384], [-3.384, -5.983, 3.384], [-5.077, -2.393, 3.384], [-6.769, -5.983, 3.384], [-8.461, -7.18, 3.384], [-6.769, -1.197, 3.384], [-5.077, -7.18, 3.384], [-3.384, -1.197, 3.384], [-6.777, 0.001, 5.063], [-1.704, -3.584, 5.069], [-3.399, 0.001, 5.066], [-5.088, -3.584, 5.089], [-6.78, -4.784, 5.073], [-8.474, -8.376, 5.083], [-3.398, -4.785, 5.074], [-5.087, -8.384, 5.079], [-6.783, -6.0, 6.748], [-3.415, -5.998, 6.751], [-1.712, -2.377, 6.752], [-6.788, -1.172, 6.762], [-5.101, -7.192, 6.771], [-8.482, -7.175, 6.776], [-3.404, -1.173, 6.77], [-5.1, -2.38, 6.801], [-1.72, -3.653, 8.375], [-3.412, -4.804, 8.411], [-3.404, -9.49, 8.409], [-6.813, -4.833, 8.421], [-6.81, -9.509, 8.437], [-5.126, -3.633, 8.484], [-8.489, -8.32, 8.516], [-5.106, -8.303, 8.536], [-1.729, -2.463, 9.978], [-6.883, -1.184, 10.017], [-3.412, -1.256, 10.03], [-3.386, -5.854, 10.188], [-5.185, -2.477, 10.225], [-6.84, -5.905, 10.219], [-5.071, -7.095, 10.274], [-8.526, -7.211, 10.287], [-5.292, -4.018, 11.709], [-7.494, -4.258, 11.738], [-3.046, -7.786, 11.817], [-3.072, -4.318, 11.815], [-7.666, -8.001, 11.911], [-6.385, -2.292, 11.949], [-5.296, -8.113, 11.899], [-0.789, -0.413, 11.973], [-1.906, -2.432, 11.959], [-4.169, -2.31, 11.964], [-3.014, -0.383, 11.98], [-5.308, -5.701, 13.609], [-6.437, -3.761, 13.595], [-4.169, -3.786, 13.608], [-1.91, -3.844, 13.618], [-7.562, -5.727, 13.638], [-0.75, -1.783, 13.679], [-5.28, -9.428, 13.677], [-7.588, -9.449, 13.679], [-3.052, -1.794, 13.677], [-9.772, -9.431, 13.667], [-6.442, -7.555, 13.715], [-3.054, -5.725, 13.638], [-5.295, -1.813, 13.717], [-4.175, -7.558, 13.727], [-8.697, -7.563, 13.751], [-7.564, -4.386, 15.448], [-3.053, -4.385, 15.45], [-8.693, -6.281, 15.475], [-5.306, -4.373, 15.452], [-4.19, -6.275, 15.474], [-3.059, -8.197, 15.502], [-6.432, -6.276, 15.472], [-5.311, -8.186, 15.505], [-0.789, -0.54, 15.496], [-7.561, -8.198, 15.505], [-3.055, -0.545, 15.484], [-1.921, -2.468, 15.467], [-5.306, -0.546, 15.465], [-4.174, -2.471, 15.479], [-6.435, -2.466, 15.479], [-7.569, -5.658, 17.267], [-3.048, -5.658, 17.254], [-8.693, -7.569, 17.296], [-5.301, -5.654, 17.262], [-4.178, -7.566, 17.292], [-9.82, -9.483, 17.283], [-6.437, -7.566, 17.295], [-5.307, -9.484, 17.269], [-0.792, -1.824, 17.277], [-7.561, -9.484, 17.283], [-3.05, -1.824, 17.266], [-1.923, -3.744, 17.263], [-5.306, -1.824, 17.283], [-4.178, -3.744, 17.257], [-6.43, -3.742, 17.26], [-7.568, -4.374, 19.063], [-3.053, -4.377, 19.036], [-8.695, -6.289, 19.065], [-5.308, -4.374, 19.065], [-4.183, -6.29, 19.065], [-3.054, -8.208, 19.092], [-6.437, -6.286, 19.069], [-5.312, -8.204, 19.079], [-0.795, -0.547, 19.085], [-7.566, -8.204, 19.086], [-3.056, -0.548, 19.059], [-1.926, -2.458, 19.068], [-5.311, -0.547, 19.07], [-4.181, -2.457, 19.064], [-6.436, -2.459, 19.082], [-7.568, -5.651, 20.863], [-3.048, -5.664, 20.808], [-8.696, -7.566, 20.883], [-5.301, -5.652, 20.859], [-4.171, -7.566, 20.88], [-9.82, -9.488, 20.879], [-6.434, -7.559, 20.884], [-5.302, -9.49, 20.862], [-0.788, -1.832, 20.886], [-7.566, -9.488, 20.871], [-3.048, -1.834, 20.859], [-1.921, -3.748, 20.852], [-5.312, -1.833, 20.89], [-4.181, -3.751, 20.849], [-6.435, -3.744, 20.873]]}}, {"contact_face": "(0001)", "contact_strains_percent": [3.0, -3.4], "area_angstrom2": 48.6, "formula": "As33B33Be87", "electron_barrier_eV": 0.88, "hole_barrier_eV": 0.88, "interface_energy_J_per_m2": 2.07, "rough_electron_barriers_at_the_semiconductors_upper_and_lower_faces_from_the_field_in_its_middle_eV": [0.76, 1.0], "k_mesh": [4, 4, 1], "largest_force_eV_per_angstrom": 0.113, "relaxation_settled": true, "thickest_mixed_layer_angstrom": 0.0, "contact_atoms": 87, "contact_atoms_over_3.6_angstrom_from_the_semiconductors": 63, "structure_from_the_learned_potential": {"lattice_angstrom": [[3.384, 4.786, 0.0], [-6.769, 4.786, 0.0], [4.465, -0.351, 32.987]], "species": ["Be", "Be", "Be", "Be", "Be", "Be", "Be", "Be", "Be", "Be", "Be", "Be", "Be", "Be", "Be", "Be", "Be", "Be", "Be", "Be", "Be", "B", "B", "B", "As", "As", "As", "As", "As", "As", "B", "B", "B", "B", "As", "B", "As", "B", "As", "B", "As", "B", "As", "B", "As", "B", "As", "B", "As", "B", "As", "B", "As", "B", "As", "B", "As", "B", "As", "B", "As", "B", "As", "B", "As", "B", "As", "B", "As", "B", "As", "B", "As", "B", "As", "B", "B", "B", "As", "As", "As", "As", "As", "As", "B", "B", "B", "Be", "Be", "Be", "Be", "Be", "Be", "Be", "Be", "Be", "Be", "Be", "Be", "Be", "Be", "Be", "Be", "Be", "Be", "Be", "Be", "Be", "Be", "Be", "Be", "Be", "Be", "Be", "Be", "Be", "Be", "Be", "Be", "Be", "Be", "Be", "Be", "Be", "Be", "Be", "Be", "Be", "Be", "Be", "Be", "Be", "Be", "Be", "Be", "Be", "Be", "Be", "Be", "Be", "Be", "Be", "Be", "Be", "Be", "Be", "Be", "Be", "Be", "Be", "Be", "Be", "Be"], "cartesian_positions_angstrom": [[3.057, 4.336, -12.079], [-3.126, 4.72, -12.076], [-0.625, 1.687, -12.036], [-5.277, 5.608, -12.032], [-1.284, 5.988, -12.02], [-0.985, 3.835, -12.01], [-1.561, 8.208, -12.004], [0.918, 5.18, -11.984], [-2.833, 2.517, -11.982], [1.252, 3.054, -11.972], [-3.44, 6.964, -11.953], [0.767, 1.838, -10.302], [-3.946, 5.72, -10.294], [-5.835, 4.376, -10.277], [-2.07, 7.029, -10.257], [-1.904, 4.715, -10.246], [-1.569, 2.524, -10.238], [0.207, 3.881, -10.216], [-3.666, 3.548, -10.218], [-0.002, 6.061, -10.145], [-4.244, 8.047, -10.109], [-3.318, 4.71, -8.556], [-3.458, 9.409, -8.554], [0.036, 4.811, -8.485], [-1.636, 1.217, -8.436], [-5.11, 5.897, -8.379], [-1.668, 6.017, -8.319], [0.012, 3.6, -6.805], [-3.361, 3.578, -6.805], [-3.407, 8.356, -6.777], [-1.669, 2.399, -6.76], [1.68, 2.392, -6.726], [-1.693, 7.23, -6.688], [-3.377, 4.79, -5.094], [-1.684, 5.982, -5.052], [-0.012, -0.002, -5.079], [-5.084, 5.97, -5.064], [0.01, 4.791, -5.087], [-1.688, 1.207, -5.072], [-1.692, 7.18, -3.384], [-3.384, 3.59, -3.384], [-5.077, 7.18, -3.384], [-3.384, 8.376, -3.384], [-1.692, 2.393, -3.384], [0.0, 3.59, -3.384], [-3.384, 4.786, -1.692], [-1.692, 5.983, -1.692], [-6.769, 4.786, -1.692], [-5.077, 5.983, -1.692], [0.0, 4.786, -1.692], [-1.692, 1.197, -1.692], [-1.692, 7.18, 0.0], [-3.384, 3.59, 0.0], [1.692, 2.393, 0.0], [-3.384, 8.376, 0.0], [-1.692, 2.393, 0.0], [0.0, 3.59, 0.0], [-3.384, 4.786, 1.692], [-1.692, 5.983, 1.692], [0.0, 0.0, 1.692], [-5.077, 5.983, 1.692], [0.0, 4.786, 1.692], [1.692, 5.983, 1.692], [-1.692, 7.18, 3.384], [-3.384, 3.59, 3.384], [-5.077, 7.18, 3.384], [-3.384, 8.376, 3.384], [-1.692, 2.393, 3.384], [0.0, 3.59, 3.384], [-3.381, 4.792, 5.095], [-1.687, 5.986, 5.07], [-0.002, -0.001, 5.08], [-5.078, 5.974, 5.05], [-0.008, 4.784, 5.088], [-1.701, 1.187, 5.061], [1.687, 2.41, 6.693], [-1.709, 2.405, 6.722], [-1.672, 7.218, 6.734], [-3.391, 8.354, 6.778], [-0.016, 3.56, 6.787], [-3.374, 3.609, 6.817], [-5.129, 5.977, 8.332], [1.684, 5.932, 8.353], [-1.67, 6.01, 8.406], [-3.391, 9.494, 8.471], [0.0, 4.646, 8.545], [-3.416, 4.79, 8.566], [-0.463, 3.152, 10.188], [-3.28, 8.36, 10.193], [-1.136, 7.385, 10.251], [-0.203, 0.897, 10.255], [1.265, 4.38, 10.266], [-4.707, 4.755, 10.273], [-5.113, 7.021, 10.278], [-2.729, 3.932, 10.288], [-2.942, 6.12, 10.326], [-0.757, 5.221, 10.36], [-2.287, 1.838, 10.37], [-1.976, 8.396, 12.01], [-3.811, 7.119, 12.024], [-1.36, 4.037, 12.046], [-3.233, 2.762, 12.049], [-5.645, 5.785, 12.046], [0.792, 3.197, 12.052], [2.641, 4.507, 12.055], [0.516, 5.363, 12.072], [-1.005, 1.889, 12.074], [-3.495, 4.931, 12.096], [-1.657, 6.221, 12.104], [-0.483, 3.081, 13.844], [-0.794, 5.253, 13.845], [-2.961, 6.126, 13.838], [-5.104, 6.995, 13.837], [-2.336, 1.781, 13.846], [-1.106, 7.433, 13.848], [-3.257, 8.298, 13.84], [1.366, 4.386, 13.834], [-2.637, 3.949, 13.851], [-4.804, 4.814, 13.835], [-0.177, 0.903, 13.832], [-1.349, 4.057, 15.619], [-1.66, 6.231, 15.623], [-3.812, 7.104, 15.615], [0.806, 3.187, 15.62], [-3.197, 2.751, 15.621], [-1.965, 8.409, 15.618], [2.651, 4.492, 15.62], [0.496, 5.364, 15.622], [-3.506, 4.929, 15.624], [-5.658, 5.798, 15.618], [-1.041, 1.881, 15.622], [-0.492, 3.075, 17.402], [-0.796, 5.253, 17.4], [-2.947, 6.126, 17.4], [-5.106, 6.99, 17.402], [-2.335, 1.772, 17.407], [-1.103, 7.432, 17.405], [-3.258, 8.297, 17.403], [1.356, 4.381, 17.394], [-2.641, 3.953, 17.398], [-4.792, 4.819, 17.402], [-0.18, 0.898, 17.402], [-1.333, 4.059, 19.174], [-1.655, 6.245, 19.18], [-3.822, 7.096, 19.179], [0.801, 3.171, 19.169], [-3.189, 2.759, 19.178], [-1.965, 8.405, 19.182], [2.645, 4.48, 19.182], [0.5, 5.367, 19.181], [-3.502, 4.931, 19.199], [-5.668, 5.785, 19.198], [-1.053, 1.876, 19.187]]}, "structure_relaxed_in_r2scan": {"lattice_angstrom": [[3.384, 4.786, 0.0], [-6.769, 4.786, 0.0], [4.501, -0.345, 32.969]], "species": ["Be", "Be", "Be", "Be", "Be", "Be", "Be", "Be", "Be", "Be", "Be", "Be", "Be", "Be", "Be", "Be", "Be", "Be", "Be", "Be", "Be", "B", "B", "B", "As", "As", "As", "As", "As", "As", "B", "B", "B", "B", "As", "B", "As", "B", "As", "B", "As", "B", "As", "B", "As", "B", "As", "B", "As", "B", "As", "B", "As", "B", "As", "B", "As", "B", "As", "B", "As", "B", "As", "B", "As", "B", "As", "B", "As", "B", "As", "B", "As", "B", "As", "B", "B", "B", "As", "As", "As", "As", "As", "As", "B", "B", "B", "Be", "Be", "Be", "Be", "Be", "Be", "Be", "Be", "Be", "Be", "Be", "Be", "Be", "Be", "Be", "Be", "Be", "Be", "Be", "Be", "Be", "Be", "Be", "Be", "Be", "Be", "Be", "Be", "Be", "Be", "Be", "Be", "Be", "Be", "Be", "Be", "Be", "Be", "Be", "Be", "Be", "Be", "Be", "Be", "Be", "Be", "Be", "Be", "Be", "Be", "Be", "Be", "Be", "Be", "Be", "Be", "Be", "Be", "Be", "Be", "Be", "Be", "Be", "Be", "Be", "Be"], "cartesian_positions_angstrom": [[3.053, 4.34, -12.068], [-3.172, 4.71, -12.079], [-0.624, 1.7, -12.033], [-5.298, 5.607, -12.028], [-1.33, 5.989, -12.017], [-0.988, 3.849, -12.004], [-1.607, 8.197, -12.007], [0.922, 5.195, -11.945], [-2.868, 2.522, -11.962], [1.247, 3.064, -11.966], [-3.469, 6.948, -11.965], [0.804, 1.846, -10.296], [-3.958, 5.716, -10.314], [-5.829, 4.391, -10.286], [-2.084, 7.04, -10.262], [-1.968, 4.69, -10.299], [-1.597, 2.487, -10.241], [0.177, 3.864, -10.203], [-3.703, 3.558, -10.201], [-0.082, 6.032, -10.168], [-4.219, 8.074, -10.114], [-3.325, 4.724, -8.527], [-3.428, 9.44, -8.523], [0.086, 4.833, -8.459], [-1.612, 1.223, -8.408], [-5.104, 5.904, -8.341], [-1.657, 5.983, -8.319], [0.029, 3.614, -6.781], [-3.362, 3.57, -6.794], [-3.397, 8.35, -6.763], [-1.647, 2.414, -6.744], [1.689, 2.403, -6.706], [-1.689, 7.219, -6.691], [-3.38, 4.784, -5.094], [-1.683, 5.978, -5.06], [-0.007, -0.005, -5.079], [-5.08, 5.97, -5.063], [0.018, 4.795, -5.08], [-1.678, 1.209, -5.069], [-1.692, 7.18, -3.384], [-3.384, 3.59, -3.384], [-5.077, 7.18, -3.384], [-3.384, 8.376, -3.384], [-1.692, 2.393, -3.384], [0.0, 3.59, -3.384], [-3.384, 4.786, -1.692], [-1.692, 5.983, -1.692], [-6.769, 4.786, -1.692], [-5.077, 5.983, -1.692], [0.0, 4.786, -1.692], [-1.692, 1.197, -1.692], [-1.692, 7.18, 0.0], [-3.384, 3.59, 0.0], [1.692, 2.393, 0.0], [-3.384, 8.376, 0.0], [-1.692, 2.393, 0.0], [0.0, 3.59, 0.0], [-3.384, 4.786, 1.692], [-1.692, 5.983, 1.692], [0.0, 0.0, 1.692], [-5.077, 5.983, 1.692], [0.0, 4.786, 1.692], [1.692, 5.983, 1.692], [-1.692, 7.18, 3.384], [-3.384, 3.59, 3.384], [-5.077, 7.18, 3.384], [-3.384, 8.376, 3.384], [-1.692, 2.393, 3.384], [0.0, 3.59, 3.384], [-3.387, 4.795, 5.09], [-1.691, 5.99, 5.072], [-0.009, -0.0, 5.08], [-5.083, 5.979, 5.053], [-0.019, 4.776, 5.088], [-1.711, 1.185, 5.06], [1.677, 2.417, 6.684], [-1.736, 2.396, 6.701], [-1.684, 7.225, 6.723], [-3.401, 8.362, 6.767], [-0.047, 3.543, 6.768], [-3.392, 3.615, 6.799], [-5.148, 5.996, 8.33], [1.631, 5.901, 8.321], [-1.68, 5.994, 8.376], [-3.406, 9.528, 8.446], [-0.033, 4.643, 8.517], [-3.423, 4.81, 8.552], [-0.464, 3.167, 10.234], [-3.274, 8.358, 10.186], [-1.118, 7.365, 10.27], [-0.181, 0.881, 10.3], [1.275, 4.373, 10.299], [-4.667, 4.746, 10.318], [-5.095, 7.022, 10.309], [-2.733, 3.93, 10.278], [-2.912, 6.118, 10.382], [-0.734, 5.232, 10.407], [-2.262, 1.842, 10.36], [-1.962, 8.394, 12.024], [-3.791, 7.116, 12.048], [-1.348, 4.053, 12.062], [-3.225, 2.77, 12.066], [-5.634, 5.788, 12.052], [0.79, 3.214, 12.057], [2.664, 4.508, 12.064], [0.543, 5.372, 12.088], [-0.992, 1.899, 12.068], [-3.464, 4.929, 12.109], [-1.643, 6.236, 12.112], [-0.477, 3.08, 13.843], [-0.785, 5.253, 13.848], [-2.948, 6.118, 13.85], [-5.102, 6.989, 13.839], [-2.321, 1.775, 13.845], [-1.108, 7.427, 13.844], [-3.253, 8.298, 13.837], [1.364, 4.378, 13.836], [-2.646, 3.939, 13.847], [-4.788, 4.812, 13.837], [-0.179, 0.895, 13.835], [-1.334, 4.065, 15.614], [-1.648, 6.239, 15.629], [-3.798, 7.11, 15.612], [0.817, 3.193, 15.615], [-3.184, 2.76, 15.62], [-1.951, 8.414, 15.608], [2.664, 4.499, 15.623], [0.514, 5.368, 15.62], [-3.487, 4.936, 15.631], [-5.642, 5.8, 15.624], [-1.027, 1.887, 15.618], [-0.489, 3.072, 17.395], [-0.797, 5.251, 17.392], [-2.946, 6.121, 17.392], [-5.103, 6.986, 17.402], [-2.334, 1.77, 17.407], [-1.098, 7.431, 17.4], [-3.252, 8.294, 17.399], [1.354, 4.374, 17.377], [-2.64, 3.952, 17.385], [-4.792, 4.816, 17.396], [-0.181, 0.892, 17.393], [-1.318, 4.067, 19.156], [-1.622, 6.249, 19.175], [-3.805, 7.106, 19.173], [0.805, 3.172, 19.166], [-3.158, 2.767, 19.175], [-1.961, 8.41, 19.169], [2.652, 4.486, 19.172], [0.507, 5.37, 19.167], [-3.491, 4.934, 19.194], [-5.65, 5.781, 19.196], [-1.042, 1.886, 19.182]]}}], "notes_on_the_results": {"notes": ["in cells 1 and 2 the two interfaces together are rich in the semiconductor's anions, as the search could choose among a face's endings and add atoms; a real contact with fewer to draw on could have another barrier", "at hole barriers under 0.23 eV the Fermi level is inside r²SCAN's own valence band, whose holes may hold the barrier up", "the search could add or remove atoms at the chemical potentials given, as if from a reservoir, and the interface energy includes what that gained; had the two crystals been their only source, with pure elements left over, the same cells would give 1.86 J/m², or less if those elements reacted in turn"]}, "run_times": ["structure search with the learned potential PET-MAD, 5 runs (96 to 212 atoms): 980 to 1,765 s each on 16 vCPUs (AMD EPYC).", "r²SCAN relaxation in our DFT code, 4 runs (96 to 212 atoms): 38 to 192 s each on 16 vCPUs (AMD EPYC, Intel Xeon).", "r²SCAN single point in our DFT code (96 atoms): 367 s on 16 vCPUs (AMD EPYC).", "r²SCAN single point in our DFT code, 3 runs (153 to 212 atoms): 84 to 165 s each on 16 vCPUs (AMD EPYC)."]}